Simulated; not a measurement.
{"formula": "UCuPO", "space_group": "P4/nmm", "property": "electronic permittivity and Born charges", "method": {"name": "HSE06 perturbation theory, with the ions held, on the structure from r²SCAN", "program": "dft", "known_error": "In our tests of HSE06 on 15 magnetic insulators, beside four in which it gave no value or didn't finish, the electronic permittivity was typically 6% from the measured one, and no crystal's mean error was much over 10%, except in two compounds of Eu, whose values were 20 and 51% too high."}, "notes": ["The values leave out spin–orbit coupling.", "The remaining notes are on the crystal's structure and ground state.", "A partly filled 5f shell has several states in r²SCAN, and a calculation can end in one that is up to 0.1 eV per atom above the lowest, with another gap and another ranking of the magnetic orders.", "The ground state's moments on uranium are the spins alone, without the orbital moments that spin–orbit coupling brings. The real moments on uranium, and their order, may be quite different, or they may vanish.", "r²SCAN puts the filled 5f levels of uranium too high and the empty ones too low, so the real gap may be much wider than r²SCAN's.", "With spin–orbit coupling a gap in r²SCAN is usually too narrow, so it needn't be nearer the real one than the gap without.", "r²SCAN can choose the wrong magnetic order, or give one to a crystal that really has none."], "caution": "Some of these results are doubtful; see the notes after them.", "structure": {"origin_choice": 2, "cell": {"a": 3.787, "c": 8.282}, "sites": [["U", "2c", 0.25, 0.25, 0.3355], ["Cu", "2a", 0.75, 0.25, 0], ["P", "2c", 0.25, 0.25, 0.8282], ["O", "2b", 0.75, 0.25, 0.5]], "relaxed_in": "r²SCAN", "starting_structure": "a measured one from the Crystallography Open Database"}, "values": {"electronic_permittivity": null, "refractive_index": null, "principal_refractive_indices": null, "birefringence": null, "reflectance_below_the_gap": null, "electronic_polarisability_Å3_per_formula_unit": null, "electronic_permittivity_tensor": null, "born_charges_e": null}, "ground_state": {"method": "r²SCAN", "program": "dft", "energy_above_hull_meV_per_atom": 0, "magnetic_order": "antiferromagnetic"}, "notes_on_the_results": {"notes": ["No permittivity is given. In HSE06 this magnet came out with no gap, or almost none. Its states weren't searched in that functional, so that needn't be the lowest."]}, "run_times": {"this_property": ["HSE06 single point (8 atoms, 64 k-points, spin-polarised): 72 s on 16 vCPUs (AMD EPYC)."]}}